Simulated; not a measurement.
{"series": "Capture at the levels of Sb_Y in bixbyite Y₂O₃", "what_changes": "the charge", "about": "These values are gathered from the members' own records, and the series may have further members that aren't given here. A pair of members is compared in the methods that have both. The methods disagree on it if two put it in opposite orders, each by more than any stated margin, and it's otherwise too close to tell if one is within that margin. Signs are counted likewise. A percentage is null where the mean size is within the margin. Agreement between methods doesn't show that they're right.", "quantities": [{"quantity": "the level above the valence band, in eV", "methods_and_checks": ["DFT, in supercells of 120 to 224 sites, with the screened hybrid HSE06, r²SCAN with 1/ε∞ of exact exchange (DD-r²SCAN), the middle-range hybrid HISS and plain r²SCAN. Each has its own band edges and its own curves, along the line between the two charges' minima. A small v is a vacancy. HSE06's levels passed their lab check, missing 55 measured ones, mostly in Si, Ge and GaN, by 0.13 eV on average (10% of the gap), while HISS's and r²SCAN's failed it. HSE06's differences within a host missed by 0.14 eV, nearly their own mean size, its only three in oxides were about 0.4 eV too shallow, and no gate oxide or silicon nitride was checked."], "members": [{"member": "(+2/+1)", "note": "It lies on site 1 of Y's 2 kinds (6 O at a mean 2.28 Å in the crystal). +1 is never the stable charge.", "HSE06": 3.66, "DD-r²SCAN": 4.54, "HISS": 4.47, "r²SCAN": 2.86}, {"member": "(+1/0)", "note": "It lies on site 1 of Y's 2 kinds (6 O at a mean 2.28 Å in the crystal). +1 is never the stable charge.", "HSE06": 2.63, "DD-r²SCAN": 3.37, "HISS": 3.19, "r²SCAN": 1.97}, {"member": "(-1/-2)", "note": "It lies on site 2 of Y's 2 kinds (6 O at a mean 2.28 Å in the crystal). -1 is never the stable charge.", "HSE06": 4.2, "DD-r²SCAN": 4.94, "HISS": 4.82, "r²SCAN": 3.51}, {"member": "(-2/-3)", "note": "It lies on site 2 of Y's 2 kinds (6 O at a mean 2.28 Å in the crystal). -3 is never the stable charge. Its own record has further notes. In Sb_Y(-3), Sb has left its site. It's outside the gap in r²SCAN.", "HSE06": 5.48, "DD-r²SCAN": 6.11, "HISS": 6.13, "r²SCAN": 4.7}, {"member": "(-3/-4)", "note": "It lies on site 2 of Y's 2 kinds (6 O at a mean 2.28 Å in the crystal). -3 is never the stable charge. Its own record has further notes. In Sb_Y(-3), Sb has left its site. In Sb_Y(-4), Sb has left its site. The search for starts, in HSE06 or r²SCAN, met a state well under its own lowest Sb_Y(-4), at this charge or another, in which the host had rearranged further or another defect had formed. That state wasn't taken as a start.", "HSE06": 5.01, "DD-r²SCAN": 5.8, "HISS": 5.7, "r²SCAN": 4.33}], "agreement": {"margin": 0.03, "all methods": {"on_each_member's_sign": {"agree": 5, "disagree": 0}, "on_each_pair's_order": {"agree": 10, "disagree": 0}}, "DD-r²SCAN against HSE06": {"on_each_member's_sign": {"agree": 5, "disagree": 0}, "on_each_pair's_order": {"agree": 10, "disagree": 0}, "mean_difference": 0.756, "mean_absolute_difference_as_percent_of_the_mean_size": 18.0, "mean_absolute_difference_in_changes_between_members_as_percent_of_their_mean_size": 7.8}, "HISS against HSE06": {"on_each_member's_sign": {"agree": 5, "disagree": 0}, "on_each_pair's_order": {"agree": 10, "disagree": 0}, "mean_difference": 0.666, "mean_absolute_difference_as_percent_of_the_mean_size": 15.9, "mean_absolute_difference_in_changes_between_members_as_percent_of_their_mean_size": 8.1}, "r²SCAN against HSE06": {"on_each_member's_sign": {"agree": 5, "disagree": 0}, "on_each_pair's_order": {"agree": 10, "disagree": 0}, "mean_difference": -0.722, "mean_absolute_difference_as_percent_of_the_mean_size": 17.2, "mean_absolute_difference_in_changes_between_members_as_percent_of_their_mean_size": 5.4}}}, {"quantity": "the mean of the two charges' relaxation energies, in eV", "methods_and_checks": ["DFT, in supercells of 120 to 224 sites, with the screened hybrid HSE06, r²SCAN with 1/ε∞ of exact exchange (DD-r²SCAN), the middle-range hybrid HISS and plain r²SCAN. Each has its own band edges and its own curves, along the line between the two charges' minima. A small v is a vacancy. These missed their lab check: 20 in HSE06, mostly in GaN, were too large by 0.17 eV on average (53% of their mean), as an offset and not a factor, though changes within a host were good to 28%."], "members": [{"member": "(+2/+1)", "note": "It lies on site 1 of Y's 2 kinds (6 O at a mean 2.28 Å in the crystal). +1 is never the stable charge.", "HSE06": 1.47, "DD-r²SCAN": 1.67, "HISS": 1.68, "r²SCAN": 1.35}, {"member": "(+1/0)", "note": "It lies on site 1 of Y's 2 kinds (6 O at a mean 2.28 Å in the crystal). +1 is never the stable charge.", "HSE06": 1.4, "DD-r²SCAN": 1.5, "HISS": 1.56, "r²SCAN": 1.28}, {"member": "(-1/-2)", "note": "It lies on site 2 of Y's 2 kinds (6 O at a mean 2.28 Å in the crystal). -1 is never the stable charge.", "HSE06": 1.12, "DD-r²SCAN": 1.15, "HISS": 1.18, "r²SCAN": 1.06}, {"member": "(-2/-3)", "note": "It lies on site 2 of Y's 2 kinds (6 O at a mean 2.28 Å in the crystal). -3 is never the stable charge. Its own record has further notes. In Sb_Y(-3), Sb has left its site. HSE06's, DD-r²SCAN's, HISS's and r²SCAN's rest on an extended curve.", "HSE06": 1.87, "DD-r²SCAN": 2.03, "HISS": 2.05, "r²SCAN": 1.84}, {"member": "(-3/-4)", "note": "It lies on site 2 of Y's 2 kinds (6 O at a mean 2.28 Å in the crystal). -3 is never the stable charge. Its own record has further notes. In Sb_Y(-3), Sb has left its site. In Sb_Y(-4), Sb has left its site.", "HSE06": 1.03, "DD-r²SCAN": 1.06, "HISS": 1.08, "r²SCAN": 0.99}], "agreement": {"margin": 0.03, "all methods": {"on_each_member's_sign": {"agree": 5, "disagree": 0}, "on_each_pair's_order": {"agree": 10, "disagree": 0}}, "DD-r²SCAN against HSE06": {"on_each_member's_sign": {"agree": 5, "disagree": 0}, "on_each_pair's_order": {"agree": 10, "disagree": 0}, "mean_difference": 0.104, "mean_absolute_difference_as_percent_of_the_mean_size": 7.5, "mean_absolute_difference_in_changes_between_members_as_percent_of_their_mean_size": 23.2}, "HISS against HSE06": {"on_each_member's_sign": {"agree": 5, "disagree": 0}, "on_each_pair's_order": {"agree": 10, "disagree": 0}, "mean_difference": 0.132, "mean_absolute_difference_as_percent_of_the_mean_size": 9.6, "mean_absolute_difference_in_changes_between_members_as_percent_of_their_mean_size": 21.7}, "r²SCAN against HSE06": {"on_each_member's_sign": {"agree": 5, "disagree": 0}, "on_each_pair's_order": {"agree": 10, "disagree": 0}, "mean_difference": -0.074, "mean_absolute_difference_as_percent_of_the_mean_size": 5.4, "mean_absolute_difference_in_changes_between_members_as_percent_of_their_mean_size": 12.8}}}, {"quantity": "the classical barrier to capturing an electron, in eV, where the level is in the gap and the curves give one under 2.5", "methods_and_checks": ["DFT, in supercells of 120 to 224 sites, with the screened hybrid HSE06, r²SCAN with 1/ε∞ of exact exchange (DD-r²SCAN), the middle-range hybrid HISS and plain r²SCAN. Each has its own band edges and its own curves, along the line between the two charges' minima. A small v is a vacancy. These missed their lab check: half of 16 in HSE06 were 0.12 to 2.3 eV where the measured activation energy is under 0.09, so a high one doesn't show that the real capture is slow."], "members": [{"member": "(+2/+1)", "note": "It lies on site 1 of Y's 2 kinds (6 O at a mean 2.28 Å in the crystal). +1 is never the stable charge. HSE06's and r²SCAN's rest on an extended curve."}, {"member": "(+1/0)", "note": "It lies on site 1 of Y's 2 kinds (6 O at a mean 2.28 Å in the crystal). +1 is never the stable charge."}, {"member": "(-1/-2)", "note": "It lies on site 2 of Y's 2 kinds (6 O at a mean 2.28 Å in the crystal). -1 is never the stable charge.", "HSE06": 0.01, "DD-r²SCAN": 0.09, "HISS": 0.03, "r²SCAN": 0.0}, {"member": "(-2/-3)", "note": "It lies on site 2 of Y's 2 kinds (6 O at a mean 2.28 Å in the crystal). -3 is never the stable charge. Its own record has further notes. In Sb_Y(-3), Sb has left its site."}, {"member": "(-3/-4)", "note": "It lies on site 2 of Y's 2 kinds (6 O at a mean 2.28 Å in the crystal). -3 is never the stable charge. Its own record has further notes. In Sb_Y(-3), Sb has left its site. In Sb_Y(-4), Sb has left its site.", "HSE06": 0.04, "DD-r²SCAN": 0.0, "HISS": 0.03}]}, {"quantity": "the classical barrier to capturing a hole, in eV, where the level is in the gap and the curves give one under 2.5", "methods_and_checks": ["DFT, in supercells of 120 to 224 sites, with the screened hybrid HSE06, r²SCAN with 1/ε∞ of exact exchange (DD-r²SCAN), the middle-range hybrid HISS and plain r²SCAN. Each has its own band edges and its own curves, along the line between the two charges' minima. A small v is a vacancy. These missed their lab check: half of 16 in HSE06 were 0.12 to 2.3 eV where the measured activation energy is under 0.09, so a high one doesn't show that the real capture is slow."], "members": [{"member": "(+2/+1)", "note": "It lies on site 1 of Y's 2 kinds (6 O at a mean 2.28 Å in the crystal). +1 is never the stable charge."}, {"member": "(+1/0)", "note": "It lies on site 1 of Y's 2 kinds (6 O at a mean 2.28 Å in the crystal). +1 is never the stable charge."}, {"member": "(-1/-2)", "note": "It lies on site 2 of Y's 2 kinds (6 O at a mean 2.28 Å in the crystal). -1 is never the stable charge. HSE06's is over 2.5."}, {"member": "(-2/-3)", "note": "It lies on site 2 of Y's 2 kinds (6 O at a mean 2.28 Å in the crystal). -3 is never the stable charge. Its own record has further notes. In Sb_Y(-3), Sb has left its site. HSE06's is over 2.5."}, {"member": "(-3/-4)", "note": "It lies on site 2 of Y's 2 kinds (6 O at a mean 2.28 Å in the crystal). -3 is never the stable charge. Its own record has further notes. In Sb_Y(-3), Sb has left its site. In Sb_Y(-4), Sb has left its site. HSE06's is over 2.5."}]}]}